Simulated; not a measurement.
{"formula": "La2Fe3CoSi4", "space_group": "P-4m2", "property": "magnetic moments under pressure", "method": {"name": "r²SCAN, from cells of slightly less and more volume with the shape and atoms relaxed, at 0 K", "program": "dft", "known_error": "In our tests of r²SCAN on three strongly magnetic metals, the net moment's fall with pressure was within 12% of the measured one in two of them, but three times too small in YFe₂, and in 29 crystals whose d ln m/d ln V was 1 or more, another meta-GGA found no magnetic order in half, and typically differed by a factor of two in the rest."}, "notes": ["The remaining notes are on the crystal's structure and ground state.", "r²SCAN puts the magnetic metals Cr, Fe and Co too low in energy beside many of their compounds, so one that has been made can seem unstable, most of all where that element is among its competing phases.", "r²SCAN can give a metal moments that are too large, or that the real one lacks, and can choose the wrong order."], "caution": "The crystal's structure or ground state is in some doubt; see the notes after the results.", "values": {"log_moment_slope_with_log_volume": 1.55, "hydrostatic_bulk_modulus_GPa": 99.2}, "structure": {"cell": {"a": 4.094, "c": 10.074}, "sites": [["La", "2g", 0, 0.5, 0.2527], ["Fe", "1a", 0, 0, 0], ["Fe", "1b", 0.5, 0.5, 0], ["Fe", "1c", 0.5, 0.5, 0.5], ["Co", "1d", 0, 0, 0.5], ["Si", "2g", 0, 0.5, 0.6109], ["Si", "2g", 0, 0.5, 0.8792]], "relaxed_in": "r²SCAN", "starting_structure": "a guess, made by putting other elements into another crystal's structure, and relaxing or resizing it with learned potentials"}, "ground_state": {"method": "r²SCAN", "program": "dft", "energy_above_hull_meV_per_atom": 38, "magnetic_order": "antiferromagnetic"}, "notes_on_the_results": {"notes": ["With 2% less and more volume (steps of 0.02 in ln V), and the shape and atoms relaxed, in the same magnetic order, the pressure changes by +2.06 and −1.91 GPa, which is a bulk modulus of 99.2 GPa. Each 1% of volume changes a by 0.29% and c by 0.42%.", "The integral of the spin density's size, which is 0.94 μB per atom, changes by −3.27% when squeezed and by +2.93% when stretched, so d ln m/d ln V is 1.55.", "The remaining notes are on the crystal's structure and ground state.", "In its magnetic order, a distortion strains the crystal by up to 1.0%, which is averaged out in the structure that is given."]}, "run_times": {"this_property": ["r²SCAN relaxation in a fixed cell, 9 runs (20 atoms, 252 k-points, spin-polarised): from 71 s (2 steps) to 3.0 min (4 steps) on 16 vCPUs, summing to 16 min."]}}